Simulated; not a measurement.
{"series": "Exchange of hydroxide, oxide or water for HF, to give Cr(VI) with 2 × fluoride, at a net charge of q", "what_changes": "the net charge q, by protons", "about": "These values are gathered from the members' own records, and the series may have further members that aren't given here. A pair of members is compared in the methods that have both. The methods disagree on it if two put it in opposite orders, each by more than any stated margin, and it's otherwise too close to tell if one is within that margin. Signs are counted likewise. A percentage is null where the mean size is within the margin. Agreement between methods doesn't show that they're right.", "quantities": [{"quantity": "log₁₀ K of exchange, with no outer waters", "methods_and_checks": ["Single points in def2-TZVPD and SMD water, with any CCSD(T) in a local approximation (DLPNO) and near its basis limit, on B3LYP-D4's structures and vibrations of the lowest forms that a learned potential proposed, at 25 °C. Each species' form was chosen by ωB97M-V, allowing for outer waters, and so needn't be its lowest without them, or in another method. We found too few measured constants of this sort to check it. As a rough guide, this is the check of our binding constants. Against 553 binding constants that were measured, or follow from measured constants, ωB97M-V's values with no outer waters were 9.3 powers of ten off on average (185% of their mean size), with a mean error of +9.3.", "The local approximation can err more for a metal's oxo ions than for other species. On seven such reactions it was within 0.04 eV of canonical CCSD(T) for four, and off by 1.0, 2.2 and 2.3 powers of ten for the rest, the last being for HMnO₄'s pKa with no outer waters, which it puts at −2.0 against the canonical −4.3 (about 50% off)."], "members": [{"member": "q = 0", "note": "[CrO₂F(OH)] + HF ⇌ [CrO₂F₂] + H₂O. Its record lists a doubt.", "ωB97M-V": -1.8, "PBE0-D3(BJ)": -2.3, "r²SCAN-D4": -1.6, "LC-ωPBE-D3(BJ)": -1.0, "CCSD(T)": -2.4}, {"member": "q = −1", "note": "[CrO₃F]⁻ + HF ⇌ [CrO₂F₂(OH)]⁻. Its record lists a doubt.", "ωB97M-V": -11.5, "PBE0-D3(BJ)": -12.6, "r²SCAN-D4": -9.9, "LC-ωPBE-D3(BJ)": -11.8, "CCSD(T)": -13.3}], "agreement": {"margin": 0.5, "all methods": {"on_each_member's_sign": {"agree": 2, "disagree": 0}, "on_each_pair's_order": {"agree": 1, "disagree": 0}}, "PBE0-D3(BJ) against ωB97M-V": {"on_each_member's_sign": {"agree": 2, "disagree": 0}, "on_each_pair's_order": {"agree": 1, "disagree": 0}, "mean_difference": -0.8, "mean_absolute_difference_as_percent_of_the_mean_size": 12.0, "mean_absolute_difference_in_changes_between_members_as_percent_of_their_mean_size": 6.2}, "r²SCAN-D4 against ωB97M-V": {"on_each_member's_sign": {"agree": 2, "disagree": 0}, "on_each_pair's_order": {"agree": 1, "disagree": 0}, "mean_difference": 0.9, "mean_absolute_difference_as_percent_of_the_mean_size": 13.5, "mean_absolute_difference_in_changes_between_members_as_percent_of_their_mean_size": 14.4}, "LC-ωPBE-D3(BJ) against ωB97M-V": {"on_each_member's_sign": {"agree": 2, "disagree": 0}, "on_each_pair's_order": {"agree": 1, "disagree": 0}, "mean_difference": 0.25, "mean_absolute_difference_as_percent_of_the_mean_size": 8.3, "mean_absolute_difference_in_changes_between_members_as_percent_of_their_mean_size": 11.3}, "CCSD(T) against ωB97M-V": {"on_each_member's_sign": {"agree": 2, "disagree": 0}, "on_each_pair's_order": {"agree": 1, "disagree": 0}, "mean_difference": -1.2, "mean_absolute_difference_as_percent_of_the_mean_size": 18.0, "mean_absolute_difference_in_changes_between_members_as_percent_of_their_mean_size": 12.4}}}, {"quantity": "the product's shortest bond from the centre to that ligand, in Å", "methods_and_checks": ["B3LYP-D4 in C-PCM water, with no outer waters. Each species' form was chosen by ωB97M-V, allowing for outer waters, and so needn't be its lowest without them, or in another method."], "members": [{"member": "q = 0", "note": "In [CrO₂F₂].", "B3LYP-D4": 1.721}, {"member": "q = −1", "note": "In [CrO₂F₂(OH)]⁻.", "B3LYP-D4": 1.832}]}]}